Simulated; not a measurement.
{"formula": "CsPbCl3", "space_group": "Pm-3m", "property": "a first look at the mean thermal expansion and, from orthorhombic up, each axis's", "method": {"name": "quasi-harmonic phonons in a learned potential, starting from the crystal as relaxed in r²SCAN+rVV10", "program": "the learned potential PET-MAD", "settings": {"potential": "PET-MAD"}, "in_general": "The potential, not DFT, relaxes the crystal, whose phonons are calculated with it pulled and pushed. Grüneisen's relation gives the expansion, at the volume of 0 K. A potential's phonons can change erratically with strain. Which axis expands most is often wrong. The potential gives the forces and stresses. Our own scripts relax the crystal and take its compliance and force constants by finite differences, phonopy interpolates those, and the scripts sum over the modes."}, "caution": "Some of these results are doubtful; see the notes after them.", "structure": {"cell": {"a": 5.627}, "sites": [["Cs", "1a", 0, 0, 0], ["Pb", "1b", 0.5, 0.5, 0.5], ["Cl", "3c", 0, 0.5, 0.5]], "relaxed_in": "r²SCAN+rVV10", "starting_structure": "a calculated one from the Materials Project"}, "values": {"mean_linear_thermal_expansion_at_300_K_by_a_learned_potential_in_10⁻⁶/K": null, "mean_linear_thermal_expansion_from_300_to_1000_K_by_a_learned_potential_in_10⁻⁶/K": null, "mean_Grüneisen_parameter_at_300_K_by_a_learned_potential": null, "thermal_pressure_coefficient_at_300_K_by_a_learned_potential_in_MPa/K": null, "Reuss_bulk_modulus_at_300_K_by_a_learned_potential_in_GPa": null, "heat_capacity_at_constant_pressure_at_300_K_by_a_learned_potential_in_J/(K·mol_of_atoms)": null, "thermal_expansion_along_a_at_300_K_by_a_learned_potential_in_10⁻⁶/K": null, "thermal_expansion_along_b_at_300_K_by_a_learned_potential_in_10⁻⁶/K": null, "thermal_expansion_along_c_at_300_K_by_a_learned_potential_in_10⁻⁶/K": null}, "notes_on_the_results": {"notes": ["Thermal expansion, quasi-harmonic to first order, in the learned potential PET-MAD, which learned r²SCAN: not settled, since on a structure that the potential relaxed and DFT didn't, the crystal's phonons, averaged over its pulls and pushes, have an imaginary mode of 58i cm⁻¹ at q = (0.47, 0.47, 0.47), which has 100% of its kinetic energy on Cl. It may be unstable, or turn so under a slight strain, but a potential can also invent such a mode. Here q is in the reciprocal axes of the conventional cell."]}, "run_times": {"this_calculation": ["The learned potential PET-MAD, relaxation (5 atoms): 10 s on 4 vCPUs (AMD EPYC).", "The learned potential PET-MAD, relaxation, and quasi-harmonic phonons in supercells (5-atom unit cell): 26 s on 4 vCPUs (AMD EPYC).", "Together these used 2.4 vCPU-minutes."]}}